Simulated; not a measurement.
{"formula": "C26H20Eu2N4O18", "space_group": "P-1", "property": "orbital make-up of the electronic states", "method": {"name": "r²SCAN+rVV10, with Löwdin's projections of the states", "program": "our DFT code", "known_error": "In our tests on 61 crystals, our DFT code and VASP agreed within 0.05 eV on a centre and 1 point on a share nine times in ten, but another choice of orbitals often changes a share by 10 to 60% of itself, and typically moves a centre by 0.1 eV, or by 0.3 for an early metal's d and 0.7 for a metal's p."}, "notes": ["Our DFT code projects the states on free atoms' orbitals, made orthogonal by Löwdin's method, and our own script averages over energy, so counts and shares are approximate.", "A shell's centre is the mean energy of the middle 80% of its filled states, over all its element's atoms, and its marks are the means around their 10% and 90% points. Its count includes its share of the bonds, so a formally empty shell has one too.", "Energies are from the valence-band top, and states are counted down to −12 eV. A shell may have gaps between its marks, so its centre is a mean and needn't be a level. Weight in a distant band can pull a mark far out, and the centre too.", "The shares of the highest filled and the lowest empty state are means over any states that are degenerate with them. Those within 0.3 eV can differ, since a flatter band nearby can outweigh that state.", "The rest of the states lies in shells that aren't named, such as most elements' outer s, or in no orbital, as between the atoms. Most metals' empty p shells aren't projected on, so their neighbours' counts and shares take in part of that weight.", "The d shell of Eu is wide enough to take in part of the neighbours' states, so its weight in the filled states can be too high.", "These states are calculated without spin–orbit coupling, which would split Eu 4f.", "The remaining notes are on the crystal's structure and ground state.", "r²SCAN puts Eu's filled 4f levels too high, which narrows the gap of a compound of divalent Eu or closes it, and its volume can be 5% too small. It also binds trivalent Eu too weakly, by about 0.6 eV for each Eu atom beyond its usual error, in our test against measurement.", "Beside the open 4f shell of trivalent Ce, Eu or Yb, the gap in r²SCAN+rVV10 usually opens at the 4f levels, and was 4 to 8 times too narrow in our tests on five oxides.", "r²SCAN+rVV10 can choose the wrong magnetic order, or give one to a crystal that really has none."], "caution": "Some of these results are doubtful; see the notes after them.", "structure": {"cell": {"a": 8.325, "b": 9.756, "c": 9.791, "alpha": 101.89, "beta": 108.85, "gamma": 101.69}, "sites": [["N", "2i", 0.1364, 0.3371, 0.0041], ["N", "2i", 0.2658, 0.0579, 0.3401], ["H", "2i", 0.058, 0.1265, 0.0139], ["H", "2i", 0.1422, 0.0218, 0.486], ["H", "2i", 0.2086, 0.5426, 0.9797], ["H", "2i", 0.2143, 0.646, 0.2186], ["H", "2i", 0.2643, 0.6065, 0.6912], ["H", "2i", 0.285, 0.7724, 0.7757], ["H", "2i", 0.3501, 0.8178, 0.0963], ["H", "2i", 0.377, 0.4665, 0.8196], ["H", "2i", 0.3793, 0.2056, 0.7539], ["H", "2i", 0.3832, 0.084, 0.1881], ["Eu", "2i", 0.092, 0.3494, 0.3286], ["C", "2i", 0.0738, 0.7215, 0.4275], ["C", "2i", 0.1346, 0.1952, 0.9695], ["C", "2i", 0.1687, 0.8199, 0.3607], ["C", "2i", 0.1876, 0.9686, 0.4037], ["C", "2i", 0.211, 0.9857, 0.8389], ["C", "2i", 0.2224, 0.1458, 0.8805], ["C", "2i", 0.2224, 0.4338, 0.9517], ["C", "2i", 0.2305, 0.7625, 0.2519], ["C", "2i", 0.3052, 0.8562, 0.1853], ["C", "2i", 0.3117, 0.3884, 0.8627], ["C", "2i", 0.3134, 0.2437, 0.8265], ["C", "2i", 0.3225, 0.0035, 0.2311], ["C", "2i", 0.4881, 0.5086, 0.5763], ["O", "2i", 0.0049, 0.7782, 0.5127], ["O", "2i", 0.0481, 0.3803, 0.0855], ["O", "2i", 0.0731, 0.8983, 0.835], ["O", "2i", 0.0671, 0.5886, 0.3928], ["O", "2i", 0.2237, 0.6677, 0.7576], ["O", "2i", 0.2887, 0.1986, 0.3832], ["O", "2i", 0.3309, 0.485, 0.5701], ["O", "2i", 0.3362, 0.9522, 0.8109], ["O", "2i", 0.3755, 0.4558, 0.307]], "relaxed_in": "r²SCAN+rVV10", "starting_structure": "a measured one from the Crystallography Open Database"}, "values": {"filled_shells": {"N 2p": {"electrons_per_atom": 2.6, "centre_eV": -7.04, "lower_mark_eV": -11.8, "upper_mark_eV": -3.0}, "H 1s": {"electrons_per_atom": 0.6, "centre_eV": -6.1, "lower_mark_eV": -9.8, "upper_mark_eV": -3.7}, "Eu 5d": {"electrons_per_atom": 1.1, "centre_eV": -4.07, "lower_mark_eV": -7.8, "upper_mark_eV": -0.9}, "Eu 4f": {"electrons_per_atom": 6.2, "centre_eV": -0.78, "lower_mark_eV": -1.5, "upper_mark_eV": -0.1}, "C 2p": {"electrons_per_atom": 2.6, "centre_eV": -5.22, "lower_mark_eV": -10.1, "upper_mark_eV": -1.1}, "O 2p": {"electrons_per_atom": 4.7, "centre_eV": -2.91, "lower_mark_eV": -7.0, "upper_mark_eV": -0.5}}, "shares_within_0.3_eV_of_the_valence_band_top_percent": {"O 2p": 50, "Eu 4f": 26, "C 2p": 18, "N 2p": 3, "Eu 5d": 1, "the rest": 3}, "shares_within_0.3_eV_of_the_conduction_band_bottom_percent": {"Eu 4f": 83, "O 2p": 12, "C 2p": 3, "the rest": 1}, "shares_of_the_highest_filled_state_percent": {"O 2p": 42, "Eu 4f": 32, "C 2p": 20, "N 2p": 3, "the rest": 2}, "shares_of_the_lowest_empty_state_percent": {"Eu 4f": 87, "O 2p": 9, "C 2p": 3, "the rest": 1}, "other_spins_edge_below_the_valence_band_top_eV": 0.17, "other_spins_edge_above_the_conduction_band_bottom_eV": 2.67, "top_and_bottom_have_opposite_spins": false}, "ground_state": {"method": "r²SCAN+rVV10", "program": "our DFT code", "energy_above_hull_meV_per_atom": 280, "magnetic_order": "ferromagnetic", "kind_of_order_is_decided_in_this_method": false}, "notes_on_the_results": {"notes": ["What a shell has below the lowest energy that is counted, as in the 2s bands of N, O and F, is left out, so its count can be short. That limit may run through a band here, so the marks and centres of N 2p and C 2p may depend on it.", "The remaining notes are on the crystal's structure and ground state.", "Its Eu has a moment of about 6 μB, which marks it as trivalent, or nearly so. The real trivalent ion has no moment in its ground state, since its orbital moment, which is left out here, cancels its spin. r²SCAN+rVV10 also puts its one empty majority-spin 4f level at or just above the Fermi level, which closes any real gap or makes it far too narrow.", "The magnetic order is undecided, since the lowest states are too close to rank with confidence."]}, "run_times": {"this_property": ["Our DFT code, r²SCAN+rVV10 single point with density of states (70 atoms, 4×4×4 k-mesh, 336-point k-mesh for the density of states, spin-polarised): 11 min on 16 vCPUs (AMD EPYC)."]}}